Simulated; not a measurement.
{"formula": "Ni3B", "space_group": "I-4", "property": "orbital make-up of the electronic states", "method": {"name": "r²SCAN, with Löwdin's projections of the states", "program": "our DFT code", "known_error": "In our tests on 61 crystals, our DFT code and VASP agreed within 0.05 eV on a centre and 1 point on a share nine times in ten, but another choice of orbitals often changes a share by 10 to 60% of itself, and typically moves a centre by 0.1 eV, or by 0.3 for an early metal's d and 0.7 for a metal's p."}, "notes": ["Our DFT code projects the states on free atoms' orbitals, made orthogonal by Löwdin's method, and our own script averages over energy, so counts and shares are approximate.", "A shell's centre is the mean energy of the middle 80% of its filled states, over all its element's atoms, and its marks are the means around their 10% and 90% points. Its count includes its share of the bonds, so a formally empty shell has one too.", "Energies are from the Fermi level, and states are counted down to −12 eV, or −17 for B 2p. A shell may have gaps between its marks, so its centre is a mean and needn't be a level. Weight in a distant band can pull a mark far out, and the centre too.", "Densities of states are of both spins, and are converged to about 5%, except beside narrow peaks and in dips. Those at the Fermi level are averaged over about 0.1 eV, so beside a steep edge they take in its tail.", "The rest of the states lies in shells that aren't named, such as most elements' outer s, or in no orbital, as between the atoms. Most metals' empty p shells aren't projected on, so their neighbours' counts and shares take in part of that weight."], "structure": {"cell": {"a": 8.353, "c": 4.15}, "sites": [["Ni", "8g", 0.0177, 0.1397, 0.2398], ["Ni", "8g", 0.0889, 0.6032, 0.0055], ["Ni", "8g", 0.1859, 0.7127, 0.521], ["B", "8g", 0.0259, 0.2108, 0.7394]], "relaxed_in": "r²SCAN", "starting_structure": "a guess, made by putting other elements into another crystal's structure, and relaxing or resizing it with learned potentials"}, "values": {"filled_shells": {"Ni 3d": {"electrons_per_atom": 8.8, "centre_eV": -2.19, "lower_mark_eV": -4.4, "upper_mark_eV": -0.5}, "B 2p": {"electrons_per_atom": 2.8, "centre_eV": -4.84, "lower_mark_eV": -7.1, "upper_mark_eV": -2.3}}, "states_at_the_fermi_level_per_eV_per_atom": 0.67, "mean_states_per_eV_per_atom_in_ranges_from_the_fermi_level": {"−1.5 to 0 eV": 1.71, "−0.3 to 0 eV": 0.95, "0 to 0.3 eV": 0.61, "0 to 1.5 eV": 0.41}, "shares_at_the_fermi_level_percent": {"Ni 3d": 83, "B 2p": 8, "the rest": 9}, "states_at_the_fermi_level_per_eV_per_atom_of_its_element": {"Ni 3d": 0.74, "B 2p": 0.21}}, "ground_state": {"method": "r²SCAN", "program": "our DFT code", "energy_above_hull_meV_per_atom": 41, "magnetic_order": "none"}, "notes_on_the_results": {"notes": ["Within 1.5 eV of the Fermi level the density of states, per eV and atom and averaged over about 0.1 eV, is highest (2.34) at −0.70 eV. It stays above half of that from −2.08 to −0.23 eV, which reaches beyond those 1.5 eV. Within 1.5 eV of the Fermi level it is lowest (0.25) at the upper end of that range.", "The remaining notes are on the crystal's structure and ground state.", "The crystal lies 41 meV per atom above another structure of this formula, a measured one (COD 8102955) in space group Pnma."]}, "run_times": {"this_property": ["Our DFT code, r²SCAN single point with density of states (16 atoms, 10×10×10 k-mesh, 18×18×18 k-mesh for the density of states): 3.3 min on 16 vCPUs (AMD EPYC)."]}}